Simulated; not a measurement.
{"formula": "K2CuGa3Se6", "space_group": "C2/c", "property": "relaxed structure and ground state", "method": {"name": "vdW-DF3-opt2", "program": "VASP 6.6.1", "in_general": "The crystal is relaxed with density functional theory in VASP, a plane-wave PAW code, using vdW-DF3-opt2, a nonlocal van der Waals functional, with spin. DFT starts from a learned potential's guess (PET-MAD or PET-OMat) where that lies near the starting structure, and from the starting structure too where the guess goes far. A few collinear magnetic orders are tried wherever a moment survives, and the relaxation keeps the starting symmetry unless such an order lowers it. All this is at 0 K, for perfectly ordered crystals, without zero-point energy, spin–orbit coupling or a Hubbard U. VASP gives the energies, forces and stresses, and our own optimiser moves the atoms and the cell, with the stress corrected for the finite cutoff."}, "structure": {"cell": {"a": 11.053, "b": 11.07, "c": 20.739, "beta": 97.73}, "sites": [["K", "8f", 0.086, 0.1923, 0.0808], ["K", "8f", 0.1708, 0.4335, 0.419], ["Cu", "8f", 0.2503, 0.3132, 0.2501], ["Ga", "4e", 0, 0.0586, 0.25], ["Ga", "4e", 0, 0.5676, 0.25], ["Ga", "8f", 0.0337, 0.1872, 0.8822], ["Ga", "8f", 0.2171, 0.4367, 0.6185], ["Se", "8f", 0.0891, 0.2969, 0.5471], ["Se", "8f", 0.0997, 0.4322, 0.1804], ["Se", "8f", 0.1152, 0.0557, 0.6793], ["Se", "8f", 0.1344, 0.1942, 0.3195], ["Se", "8f", 0.1513, 0.3184, 0.8205], ["Se", "8f", 0.1918, 0.0768, 0.953]], "relaxed_in": "vdW-DF3-opt2", "starting_structure": "a measured one from the Crystallography Open Database", "before_relaxation": {"space_group": "C2/c", "cell": {"a": 11.031, "b": 11.05, "c": 20.808, "beta": 97.71}, "sites": [["K", "8f", 0.0847, 0.1906, 0.0797], ["K", "8f", 0.1667, 0.4371, 0.4196], ["Cu", "8f", 0.2499, 0.3129, 0.2504], ["Ga", "4e", 0, 0.0569, 0.25], ["Ga", "4e", 0, 0.5678, 0.25], ["Ga", "8f", 0.0323, 0.1871, 0.8809], ["Ga", "8f", 0.2174, 0.4381, 0.6202], ["Se", "8f", 0.0854, 0.302, 0.5499], ["Se", "8f", 0.101, 0.4343, 0.1808], ["Se", "8f", 0.1129, 0.0582, 0.6795], ["Se", "8f", 0.1355, 0.1903, 0.3184], ["Se", "8f", 0.1479, 0.3168, 0.8204], ["Se", "8f", 0.1862, 0.0725, 0.9505]]}}, "values": {"volume_Å3_per_atom": 26.19, "density_g_per_cm3": 4.36, "formation_energy_eV_per_atom": -0.794, "band_gap_eV": 1.11, "least_direct_gap_eV": 1.11, "magnetic_order": "none"}, "measured": ["Measured at an unlisted temperature: a = 11.031 Å, b = 11.050 Å, c = 20.808 Å and β = 97.71° (Ma et al., Inorganic Chemistry, 2003; COD 4313156). The relaxed volume is the same. In the measured cell, the relaxed fractional coordinates put every atom within 0.10 Å of its measured place."], "notes_on_the_results": {"notes": ["Relaxed K₂CuGa₃Se₆: space group C2/c, 48 atoms in the primitive cell, 26.19 Å³ per atom, 4.36 g/cm³", "Neighbours: K1 and K2 have 7 Se at 3.28 to 3.68 Å [1 more Se at 4.27 Å]. Cu has 4 Se (2 at 2.42 and 2 at 2.44 Å) [CuSe₄ tetrahedron, angles 106 to 116°]. Ga1, Ga2, Ga3 and Ga4 have 4 Se at 2.42 to 2.45 Å [GaSe₄ tetrahedron, angles 103 to 117°]. Se1 and Se6 have 2 Ga at 2.45 Å (106° apart) and 3 K at 3.28 to 3.68 Å. Se2, Se3, Se4 and Se5 have 2 Ga at 2.42 to 2.44 Å, 1 Cu at 2.42 to 2.44 Å and 2 K at 3.32 to 3.41 Å. The shortest Ga–Ga distance is 3.84 Å, Cu–Ga 3.87 Å, K–K 3.90 Å and K–Cu 3.95 Å.", "Formation energy: −0.794 eV per atom, from bcc K (space group Im-3m), fcc Cu (space group Fm-3m), α-Ga (space group Cmce) and trigonal Se (space group P3_121).", "Magnetism: no moments survive from a start with parallel spins.", "Band gap (vdW-DF3-opt2): 1.11 eV, direct, at Γ."]}, "run_times": {"this_calculation": ["The learned potential PET-MAD, first guess at the structure, which DFT may not use (48 atoms): 14 s on 4 vCPUs (AMD EPYC).", "VASP, vdW-DF3-opt2 single point, 2 runs (48 atoms): 8.5 min (9 k-points, spin-polarised, light settings) and 9.3 min (18 k-points) on 32 vCPUs.", "The learned potential PET-OMat, finite-difference Hessian to precondition DFT's relaxation (48 atoms): 14 s on 4 vCPUs (AMD EPYC).", "VASP, vdW-DF3-opt2 relaxation (48 atoms, 9 k-points, 3 steps): 14 min on 32 vCPUs (AMD EPYC).", "VASP, vdW-DF3-opt2 single point with band energies (48 atoms, 9 k-points, bands at 58 k-points): 29 min on 32 vCPUs (AMD EPYC).", "Together these used 33 vCPU-hours."]}}